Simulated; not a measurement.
{"material": "amorphous SiO₂/largely crystalline HfO₂ with an oxide layer of Ge, at 3.6×10¹⁴ cations/cm²", "family": "thinner and thicker dipole layers between amorphous silica and largely crystalline hafnia", "design": {"dopant": "Ge", "codopant": null, "share": 50, "cations": 4}, "added_cations_1e14_per_cm2": {"Ge": 3.63}, "method": "Learned potentials made this structure. NEP89 quenched the two films, and PET-MAD relaxed them, and then, with every mass set to 25 u, melted the middle of the stack at 5000 K, held it at 3200 K for 4.5 ps, cooled it to 1400 K in 9 ps and then to 100 K, and relaxed it. r²SCAN at 500 eV (PAW, Γ point, dipole correction) then relaxed it for up to 12 steps, towards 0.12 eV/Å. Atoms tagged 0 stayed where the potentials put them, and those tagged 2 moved as one body. The undoped stacks' and crystalline oxides' values were calculated beforehand in the DFT code, with the same PAW files. A threshold shift is the vacuum step of a blank, which is the same stack with a layer of HfO₂, less this stack's. The blank's layer has as many cations as this one. What HSE06 adds to the blank is taken from a blank with eight. No cell was tested for whether bonds still join the silica to the hafnia.", "check_against_measurements": "At this dose the method failed its check. With La, Al and Y, mean shifts from the blank were 0.165 V off, where predicting no shift gives 0.166, though the three came out in the measured order. From the stack with no layer, which wasn't the check's zero, they were 0.05 V off. The measured values were interpolated or scaled from other doses, and the other elements and quantities are unchecked at this one. No measured shift was compared for Ge.", "limits": "There is no silicon channel, gate metal or fixed charge, and the layer was put at the interface by hand. The potentials have no explicit long-range electrostatics. PET-MAD's energies favour large dipoles more than r²SCAN's do, so it probably exaggerates differences between layers. The slab's free faces can set its gap. The melt's height is fixed by an assumed volume for each oxide, which the added thickness mostly repeats.", "note": "This is one small glass. Its step scatters from glass to glass by 0.6 to 1.2 V, depending on the layer, so only the mean of many is a prediction. A state's shares are as the DFT code divides it among the atoms, and another division would give other shares.", "zero_of_the_shifts": "The blank only adds HfO₂ to HfO₂, which should shift nothing, yet its vacuum step lies 0.21 ± 0.05 V from that of the stack with no layer, for an unknown cause. So the zero of these shifts is unsure by about that much, and those from the blank were mostly more negative than the measured ones.", "threshold_shift_of_all_cells_V": {"mean": 0.013, "standard_error": 0.075, "cells": 125, "mean_from_the_stack_with_no_layer": 0.232}, "r2SCAN": {"vacuum_step_hafnia_less_silica_eV": -2.18, "slab_gap_eV": 3.98, "highest_filled_state_shares": {"O": 0.96, "Si": 0.01, "Hf": 0.03, "Ge": 0.0}, "lowest_empty_state_shares": {"O": 0.49, "Si": 0.01, "Hf": 0.37, "Ge": 0.13}, "threshold_shift_V": 0.1, "largest_force_left_eV_per_angstrom": 0.042, "dopants": {"Ge": {"effective_coordination_number": 3.95, "oxygen_bond_angstrom": 1.752, "share_of_its_oxygens_on_Si": 0.53, "share_of_its_oxygens_on_Hf": 0.47}}, "Si_O_Si_bridges": 40, "oxygens_on_one_Si": 16, "O_O_bonds": 0}, "structure_from_the_learned_potentials": {"cell_angstrom": [10.5, 10.5, 28.0], "elements": "O O O O O Si O Si O O O O Si O Si O Si O Si O O O O Si O Si Si Si O Si O O O Si O Si Si O Si Si O O Si O O Si O Si O O O O O O O Si Si O O O O Si O O O O O O Si O O Si O Hf O O O O Hf Hf O O Hf O O Hf O O Hf O Hf O O O O O Hf O Hf O O O O O O O Hf O O O Hf Hf Hf O O Hf O Hf Hf O O O Hf Hf Hf O O O O O O Hf Hf Hf O O Hf O O O O O O Hf O O O Ge O O Ge Ge O O O Ge", "tags": "000101110101011001100000000101101110000000101101110011000101111110111101122221211211221121212222121122221221211221121212221111222112111211111212111111111111", "positions_angstrom": [[1.98, 3.914, 8.009], [7.871, 2.614, 8.127], [5.545, 5.747, 6.631], [5.367, 8.276, 10.52], [4.013, 0.08, 6.051], [0.816, 1.032, 12.276], [3.706, 5.048, 10.576], [0.519, 5.735, 11.619], [9.98, 6.447, 5.249], [0.204, 7.316, 11.482], [4.756, 4.007, 8.398], [6.746, 0.508, 11.938], [0.583, 4.335, 8.738], [7.09, 9.964, 9.471], [4.096, 8.773, 11.382], [0.914, 9.46, 8.988], [7.845, 2.907, 6.512], [10.054, 2.103, 12.472], [2.042, 10.5, 9.622], [8.814, 4.104, 5.99], [8.344, 1.584, 5.676], [6.611, 7.559, 8.308], [1.002, 4.284, 5.595], [5.262, 9.753, 6.667], [1.362, 9.98, 6.474], [8.335, 0.04, 6.199], [10.143, 5.045, 6.089], [9.196, 4.3, 16.197], [5.351, 8.254, 6.043], [4.007, 5.274, 14.662], [0.355, 10.0, 12.642], [2.798, 0.661, 8.302], [4.478, 5.5, 13.11], [7.806, 10.496, 10.798], [1.927, 1.449, 13.357], [9.176, 7.733, 5.887], [5.084, 4.227, 6.829], [10.095, 8.07, 7.184], [2.203, 3.553, 6.421], [0.196, 9.522, 7.54], [6.27, 3.27, 6.261], [4.989, 9.603, 8.254], [5.728, 0.167, 13.182], [9.394, 0.018, 7.454], [8.729, 1.202, 10.259], [5.023, 4.357, 9.96], [2.123, 1.965, 6.116], [3.395, 5.851, 11.96], [8.701, 9.246, 11.206], [6.302, 5.279, 10.522], [6.756, 10.362, 6.538], [8.835, 9.25, 5.27], [3.3, 7.452, 11.795], [4.643, 9.552, 12.686], [10.26, 2.956, 8.911], [2.582, 0.539, 6.703], [6.294, 7.138, 6.76], [3.135, 9.697, 10.488], [7.734, 7.048, 6.08], [2.936, 6.439, 15.027], [8.358, 3.74, 10.411], [6.976, 3.935, 11.224], [9.359, 3.573, 14.791], [9.851, 5.046, 12.498], [1.343, 1.024, 10.704], [10.331, 5.324, 7.692], [1.903, 5.415, 12.39], [0.688, 5.1, 10.139], [8.808, 2.558, 9.42], [6.712, 9.969, 14.293], [3.7, 4.014, 6.012], [6.04, 8.803, 9.171], [5.309, 4.502, 18.76], [1.901, 7.212, 21.223], [5.398, 0.529, 22.751], [0.15, 0.842, 20.925], [5.397, 3.336, 22.689], [5.236, 7.503, 19.139], [8.902, 1.962, 21.218], [3.775, 3.098, 18.428], [4.875, 1.317, 13.917], [1.898, 0.529, 22.746], [4.666, 6.035, 17.585], [2.027, 10.051, 15.512], [5.402, 8.589, 22.697], [5.402, 7.213, 21.228], [3.636, 7.934, 17.179], [2.063, 9.79, 18.793], [3.652, 9.878, 22.323], [1.469, 7.15, 19.128], [0.152, 9.88, 22.321], [3.339, 3.81, 14.682], [3.65, 0.843, 20.931], [8.901, 5.776, 22.748], [5.396, 5.775, 22.751], [7.155, 8.621, 20.746], [3.216, 1.912, 14.865], [0.15, 6.095, 20.929], [0.224, 2.299, 18.124], [5.536, 1.954, 19.112], [1.899, 5.776, 22.744], [3.65, 6.096, 20.928], [1.897, 3.336, 22.684], [7.15, 6.097, 20.936], [5.827, 9.832, 18.319], [3.644, 3.366, 20.734], [0.148, 4.625, 22.313], [6.942, 6.282, 17.894], [0.15, 8.616, 20.743], [9.111, 5.028, 19.295], [10.483, 6.038, 18.357], [3.646, 4.626, 22.315], [5.399, 1.961, 21.222], [8.851, 2.1, 19.052], [3.752, 1.99, 16.816], [7.152, 9.879, 22.327], [7.461, 1.062, 16.583], [1.899, 1.961, 21.215], [7.203, 0.901, 18.532], [1.904, 8.587, 22.692], [8.899, 3.337, 22.687], [0.145, 3.367, 20.73], [2.068, 8.016, 15.732], [9.42, 7.715, 15.289], [3.915, 9.139, 18.725], [8.494, 9.861, 18.836], [7.148, 3.37, 20.736], [7.151, 0.847, 20.937], [8.902, 8.588, 22.7], [5.658, 3.033, 10.757], [3.064, 4.855, 17.77], [7.149, 4.626, 22.32], [7.334, 4.474, 18.745], [7.211, 8.219, 18.487], [9.18, 7.503, 18.992], [8.905, 0.53, 22.748], [0.175, 9.125, 18.74], [7.905, 3.768, 16.987], [0.652, 7.775, 14.408], [9.539, 10.082, 15.142], [9.312, 5.933, 16.211], [3.659, 8.619, 20.741], [1.931, 2.266, 19.059], [8.902, 7.215, 21.228], [8.722, 7.921, 13.497], [7.482, 3.66, 12.752], [5.178, 5.472, 15.765], [0.511, 0.361, 15.845], [10.476, 0.322, 17.566], [7.803, 8.605, 16.442], [7.764, 10.194, 15.615], [9.229, 3.528, 13.048], [0.012, 4.123, 17.247], [0.374, 7.969, 16.982], [0.913, 2.03, 16.045], [9.849, 8.588, 12.315]]}, "structure_after_r2SCAN": {"cell_angstrom": [10.5, 10.5, 28.0], "elements": "O O O O O Si O Si O O O O Si O Si O Si O Si O O O O Si O Si Si Si O Si O O O Si O Si Si O Si Si O O Si O O Si O Si O O O O O O O Si Si O O O O Si O O O O O O Si O O Si O Hf O O O O Hf Hf O O Hf O O Hf O O Hf O Hf O O O O O Hf O Hf O O O O O O O Hf O O O Hf Hf Hf O O Hf O Hf Hf O O O Hf Hf Hf O O O O O O Hf Hf Hf O O Hf O O O O O O Hf O O O Ge O O Ge Ge O O O Ge", "tags": "000101110101011001100000000101101110000000101101110011000101111110111101122221211211221121212222121122221221211221121212221111222112111211111212111111111111", "positions_angstrom": [[1.98, 3.914, 8.009], [7.871, 2.614, 8.127], [5.545, 5.747, 6.631], [5.352, 8.201, 10.486], [4.013, 0.08, 6.051], [0.884, 0.968, 12.253], [3.752, 5.068, 10.545], [0.583, 5.684, 11.625], [9.98, 6.447, 5.249], [0.301, 7.268, 11.462], [4.756, 4.007, 8.398], [6.868, 0.473, 11.956], [0.583, 4.335, 8.738], [7.079, 9.936, 9.487], [4.119, 8.709, 11.385], [0.914, 9.46, 8.988], [7.845, 2.907, 6.512], [10.122, 2.037, 12.416], [2.073, 10.461, 9.614], [8.814, 4.104, 5.99], [8.344, 1.584, 5.676], [6.611, 7.559, 8.308], [1.002, 4.284, 5.595], [5.262, 9.753, 6.667], [1.362, 9.98, 6.474], [8.335, 0.04, 6.199], [10.143, 5.045, 6.089], [9.458, 4.067, 16.165], [5.351, 8.254, 6.043], [4.184, 5.046, 14.611], [0.398, 9.937, 12.602], [2.798, 0.661, 8.302], [4.576, 5.321, 13.049], [7.868, 10.442, 10.773], [2.006, 1.314, 13.347], [9.176, 7.733, 5.887], [5.084, 4.227, 6.829], [10.095, 8.07, 7.184], [2.203, 3.553, 6.421], [0.196, 9.522, 7.54], [6.27, 3.27, 6.261], [4.989, 9.603, 8.254], [5.863, 0.048, 13.175], [9.394, 0.018, 7.454], [8.8, 1.118, 10.196], [5.059, 4.338, 9.956], [2.123, 1.965, 6.116], [3.453, 5.783, 11.972], [8.722, 9.156, 11.174], [6.362, 5.23, 10.512], [6.756, 10.362, 6.538], [8.835, 9.25, 5.27], [3.372, 7.393, 11.906], [4.74, 9.493, 12.654], [10.26, 2.956, 8.911], [2.582, 0.539, 6.703], [6.294, 7.138, 6.76], [3.125, 9.604, 10.493], [7.734, 7.048, 6.08], [3.139, 6.212, 15.018], [8.379, 3.63, 10.463], [6.993, 3.886, 11.249], [9.552, 3.416, 14.723], [9.903, 5.006, 12.5], [1.409, 0.999, 10.692], [10.331, 5.324, 7.692], [1.962, 5.334, 12.396], [0.728, 5.066, 10.145], [8.825, 2.506, 9.404], [6.85, 9.774, 14.242], [3.7, 4.014, 6.012], [6.028, 8.787, 9.166], [5.576, 4.214, 18.687], [2.187, 6.886, 21.165], [5.685, 0.203, 22.693], [0.437, 0.517, 20.866], [5.684, 3.01, 22.631], [5.506, 7.189, 19.084], [9.188, 1.636, 21.16], [4.041, 2.813, 18.383], [5.03, 1.178, 13.949], [2.185, 0.204, 22.688], [4.91, 5.744, 17.514], [2.264, 9.848, 15.442], [5.688, 8.264, 22.639], [5.688, 6.888, 21.169], [3.908, 7.661, 17.126], [2.347, 9.49, 18.772], [3.938, 9.552, 22.264], [1.751, 6.841, 19.063], [0.438, 9.554, 22.262], [3.475, 3.609, 14.657], [3.936, 0.518, 20.873], [9.187, 5.451, 22.69], [5.682, 5.45, 22.692], [7.441, 8.296, 20.688], [3.337, 1.717, 14.846], [0.436, 5.77, 20.871], [0.486, 2.039, 18.087], [5.811, 1.656, 19.056], [2.185, 5.45, 22.686], [3.936, 5.771, 20.87], [2.183, 3.011, 22.625], [7.436, 5.771, 20.877], [6.108, 9.535, 18.292], [3.93, 3.04, 20.675], [0.434, 4.3, 22.255], [7.226, 5.988, 17.832], [0.436, 8.291, 20.684], [9.4, 4.716, 19.26], [10.746, 5.749, 18.302], [3.933, 4.3, 22.257], [5.685, 1.636, 21.164], [9.133, 1.783, 19.005], [3.951, 1.727, 16.77], [7.438, 9.554, 22.269], [7.712, 0.776, 16.526], [2.185, 1.635, 21.157], [7.477, 0.607, 18.467], [2.19, 8.262, 22.634], [9.185, 3.012, 22.629], [0.432, 3.042, 20.672], [2.31, 7.811, 15.694], [9.674, 7.467, 15.234], [4.199, 8.834, 18.677], [8.771, 9.558, 18.75], [7.435, 3.045, 20.678], [7.437, 0.521, 20.879], [9.188, 8.263, 22.642], [5.659, 3.009, 10.78], [3.32, 4.568, 17.722], [7.435, 4.301, 22.262], [7.6, 4.203, 18.714], [7.489, 7.921, 18.416], [9.446, 7.2, 18.947], [9.191, 0.204, 22.69], [0.452, 8.846, 18.696], [8.195, 3.486, 16.973], [0.895, 7.547, 14.377], [9.757, 9.82, 15.142], [9.583, 5.699, 16.22], [3.945, 8.294, 20.683], [2.196, 1.981, 19.011], [9.188, 6.89, 21.17], [8.901, 7.815, 13.499], [7.534, 3.635, 12.778], [5.396, 5.204, 15.678], [0.73, 0.123, 15.789], [10.792, 0.058, 17.536], [7.996, 8.331, 16.363], [7.96, 9.914, 15.53], [9.295, 3.458, 12.991], [0.289, 3.859, 17.189], [0.631, 7.737, 16.94], [1.113, 1.798, 15.993], [9.91, 8.531, 12.249]]}, "run_times": ["melt and quench of 2 cells with the learned potential PET-MAD, 64 runs (156 atoms): 2,518 to 5,607 s each on 4 vCPUs (AMD EPYC, Intel Xeon).", "r²SCAN relaxation, 128 runs (156 atoms): 89 to 1,239 s each on 16 vCPUs (AMD EPYC, Intel Xeon).", "HSE06 single point, 3 runs (156 atoms): 444 to 1,556 s each on 16 vCPUs (AMD EPYC, Intel Xeon)."]}